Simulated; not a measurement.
{"formula": "Tl2TeI4Cl2", "space_group": "C2/m", "property": "orbital make-up of the electronic states", "method": {"name": "r²SCAN+rVV10, with Löwdin's projections of the states", "program": "our DFT code", "known_error": "In our tests on 61 crystals, our DFT code and VASP agreed within 0.05 eV on a centre and 1 point on a share nine times in ten, but another choice of orbitals often changes a share by 10 to 60% of itself, and typically moves a centre by 0.1 eV, or by 0.3 for an early metal's d and 0.7 for a metal's p."}, "notes": ["Our DFT code projects the states on free atoms' orbitals, made orthogonal by Löwdin's method, and our own script averages over energy, so counts and shares are approximate.", "A shell's centre is the mean energy of the middle 80% of its filled states, over all its element's atoms, and its marks are the means around their 10% and 90% points. Its count includes its share of the bonds, so a formally empty shell has one too.", "Energies are from the valence-band top, and states are counted down to −17 eV. A shell may have gaps between its marks, so its centre is a mean and needn't be a level. Weight in a distant band can pull a mark far out, and the centre too.", "The shares of the highest filled and the lowest empty state are means over any states that are degenerate with them. Those within 0.3 eV can differ, since a flatter band nearby can outweigh that state.", "The rest of the states lies in shells that aren't named, such as most elements' outer s, or in no orbital, as between the atoms.", "These states are calculated without spin–orbit coupling, which would split I 5p, Te 5p and Tl 6p.", "The remaining notes are on the crystal's structure and ground state.", "Without spin–orbit coupling, the gap in r²SCAN+rVV10 of a halide of Tl or Pb is typically about 10% too narrow."], "structure": {"cell": {"a": 12.821, "b": 8.086, "c": 8.124, "beta": 130.29}, "sites": [["Tl", "4i", 0.2519, 0, 0.8008], ["Te", "2a", 0, 0, 0], ["I", "8j", 0.0335, 0.2555, 0.2873], ["Cl", "4i", 0.2553, 0, 0.201]], "relaxed_in": "r²SCAN+rVV10", "starting_structure": "a calculated one from the Alexandria database"}, "values": {"filled_shells": {"Tl 6s": {"electrons_per_atom": 2.0, "centre_eV": -4.1, "lower_mark_eV": -4.9, "upper_mark_eV": -1.3}, "Tl 6p": {"electrons_per_atom": 0.8, "centre_eV": null, "lower_mark_eV": null, "upper_mark_eV": -1.0}, "Te 5s": {"electrons_per_atom": 2.0, "centre_eV": -11.01, "lower_mark_eV": -15.4, "upper_mark_eV": -2.1}, "Te 5p": {"electrons_per_atom": 3.0, "centre_eV": null, "lower_mark_eV": null, "upper_mark_eV": -3.2}, "I 5p": {"electrons_per_atom": 5.2, "centre_eV": -1.42, "lower_mark_eV": -3.9, "upper_mark_eV": -0.4}, "Cl 3p": {"electrons_per_atom": 5.4, "centre_eV": -2.47, "lower_mark_eV": -4.9, "upper_mark_eV": -1.0}}, "shares_within_0.3_eV_of_the_valence_band_top_percent": {"I 5p": 75, "Cl 3p": 12, "Te 5s": 9, "Tl 6s": 2, "Tl 6p": 1, "the rest": 1}, "shares_within_0.3_eV_of_the_conduction_band_bottom_percent": {"Te 5p": 47, "I 5p": 40, "Cl 3p": 4, "Tl 6p": 2, "the rest": 7}, "shares_of_the_highest_filled_state_percent": {"I 5p": 75, "Cl 3p": 11, "Te 5s": 11, "Tl 6s": 2, "the rest": 1}, "shares_of_the_lowest_empty_state_percent": {"Te 5p": 49, "I 5p": 41, "Cl 3p": 1, "the rest": 8}}, "ground_state": {"method": "r²SCAN+rVV10", "program": "our DFT code", "energy_above_hull_meV_per_atom": 15, "magnetic_order": "none"}, "notes_on_the_results": {"notes": ["Part of Tl 6p lies far down, among the s bands, which pull its lower mark down to −13.0 eV, and can pull its centre too, which comes out at −3.75 eV, so neither is given as a value.", "Part of Te 5p lies far down, among the s bands, which pull its lower mark down to −11.2 eV, and can pull its centre too, which comes out at −4.96 eV, so neither is given as a value."]}, "run_times": {"this_property": ["Our DFT code, r²SCAN+rVV10 single point with density of states (9 atoms, 5×5×5 k-mesh, 10×10×10 k-mesh for the density of states): 58 s on 16 vCPUs (Intel Xeon)."]}}